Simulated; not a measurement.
{"formula": "HgTi2I6", "space_group": "C2/m", "property": "magnetic ground state among collinear orders", "method": {"name": "r²SCAN+U+rVV10 (U = 1.4 eV on Ti)", "program": "dft", "known_error": "On oxides and halides with a U in our tests, it told rightly whether a magnet has a net moment or is an antiferromagnet in 158 of 184, missed measured ordered moments by 0.3 μB on average, and gave an order to 10 of 11 that really have none. Its competing phases and elements may have used any of our builds. Put on one zero, their energies agreed within 0.13 meV per atom in nine of ten, but about one magnetic run in fifty ended in another state."}, "notes": ["The moments are spins alone, and a site's is that within a sphere whose radius is about 0.4 of its atom's shortest bond.", "A label such as I2 counts that element's sites, in the structure's order.", "The values with spin–orbit coupling rest on a further run, with no atom moved and the spins started along c. All the others leave it out.", "In our tests on five chlorides and bromides, the gap in r²SCAN with a U was up to 1.5 eV too narrow.", "A U can give moments to a compound with one d electron that really has none, as it does the metal SrVO₃, and VO₂, whose ions really pair.", "With a U, an order of the d orbitals can distort a crystal far more than it really does."], "caution": "Some of these results are doubtful; see the notes after them.", "values": {"magnetic_order": "ferromagnetic", "kind_of_order_is_decided_in_this_method": false, "net_moment_μB_per_formula_unit": 2.0, "magnetisation_T": 0.062, "site_moments_μB": {"Ti": 0.97, "I2": -0.03}, "with_spin_orbit": {"sizes_of_spin_moments_μB": {"Ti": 0.97}, "net_spin_moment_μB_per_formula_unit": 2.01}, "without_it_on_the_same_k_points": {"sizes_of_spin_moments_μB": {"Ti": 0.97}, "net_spin_moment_μB_per_formula_unit": 2.0}, "list_of_orders": [{"order": "spins opposed in none of the Ti–Ti pairs at 4.07 Å, none at 4.15 Å and all at 8.59 Å", "energy_meV_per_magnetic_atom": -0.3}, {"order": "parallel spins", "energy_meV_per_magnetic_atom": 0}, {"order": "spins opposed in none of the Ti–Ti pairs at 4.07 Å, half at 4.15 Å and none at 8.59 Å", "energy_meV_per_magnetic_atom": 1.4}, {"order": "spins opposed in none of the Ti–Ti pairs at 4.07 Å, half at 4.15 Å and all at 8.59 Å", "energy_meV_per_magnetic_atom": 1.6}, {"order": "spins opposed in all of the Ti–Ti pairs at 4.07 Å, none at 4.15 Å and none at 8.59 Å", "energy_meV_per_magnetic_atom": 6.1}]}, "structure": {"cell": {"a": 7.053, "b": 12.506, "c": 8.585, "beta": 91.93}, "sites": [["Hg", "2a", 0, 0, 0], ["Ti", "4h", 0, 0.3372, 0.5], ["I", "4i", 0.3618, 0, 0.6923], ["I", "8j", 0.1734, 0.1773, 0.3099]], "relaxed_in": "r²SCAN+U+rVV10 (U = 1.4 eV on Ti)", "starting_structure": "a calculated one from the Alexandria database"}, "ground_state": {"method": "r²SCAN+U+rVV10", "program": "dft", "energy_above_hull_meV_per_atom": 84}, "notes_on_the_results": {"notes": ["By their coarse meshes of k-points, the list's energies can be several meV off.", "The crystal's relaxation began in space group P-31m with 9 atoms in the primitive cell, and didn't keep that symmetry.", "The crystal's strongest bonds, judged by their lengths, formed layers before its relaxation, and now form a three-dimensional network.", "The magnetic order is undecided, since the lowest states are too close to rank with confidence. One of them has opposed spins and no net moment, and the values are for another.", "No state is clearly lower than this one, of those found from 17 collinear starts. The list's distances and energies, per Ti, are from rougher runs with fewer k-points, on the structure relaxed from parallel spins. With the full k-points, and relaxed only where that promised a gain, the best other state lies 0.2 meV per Ti lower. That is so slight that parallel spins are shown by convention. In the rougher runs, an opposed order at +2.2 meV per Ti has a gap in r²SCAN+U+rVV10 that is 0.07 eV wider than parallel spins'. The list leaves out further states, from +2.2 up.", "The electrons with a U may settle in several states, and this is the lowest that a search found in this cell. The orbitals with a U have less symmetry than the starting structure, and the atoms were free to follow."]}}